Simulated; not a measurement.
{"formula": "YScO3", "space_group": "Pnma", "property": "core-level shift in X-ray photoemission", "of": {"line": "Sc 2p", "reference": "scandium, in space group 194"}, "method": {"name": "r²SCAN without spin–orbit coupling, with a core electron taken out of one atom in a supercell of 80 atoms, and the valence electrons relaxed (ΔSCF). Our own script subtracts the reference crystal's result", "program": "VASP 6.6.1, with our DFT code and pydefect 0.10.1 for a charged supercell's images", "known_error": "In our tests on 16 lines of oxides with a gap, 11 shifts were 0.4 to 1.5 eV above the measured ones, by 1.1 on average, and the others, which were Ti's and those of the narrow-gap Bi₂O₂Se, were up to 0.8 below them."}, "notes": ["The hole leaves the supercell charged. The screening part includes a correction of +0.48 eV for its periodic images, with the electrons' permittivity of 4.2 to 4.4 that our DFT code gives in r²SCAN.", "Counted from the valence band's top, as the known error's measurements of such crystals are too, a shift tells as much of that top as of the atom's charge. Counted from the Fermi level, as most spectra are, the line would lie higher by up to that top's real distance from the conduction band. The top is r²SCAN's, whose error differs between kinds of state, so a small shift between two crystals with unlike tops may be the functional's.", "A positive shift is a higher binding energy than the reference's. The initial-state part is from the level's depth in the ground state, and the screening part is positive where the hole is screened less well than in the reference. Satellites, vibrations and surfaces are left out.", "The level's depth is from the crystal's own cell, and the screening part from two runs of the supercell with the same settings, with the hole and without. There the hole's atom is a species of its own, and the others may have softer PAW files.", "The reference was calculated at its measured structure.", "The remaining notes are on the crystal's structure and ground state.", "The gap in r²SCAN is typically 20 to 30% too narrow, by our tests."], "structure": {"cell": {"a": 5.712, "b": 7.911, "c": 5.421}, "sites": [["Y", "4c", 0.0631, 0.25, 0.4803], ["Sc", "4a", 0, 0, 0], ["O", "4c", 0.4433, 0.25, 0.6292], ["O", "8d", 0.1939, 0.5677, 0.691]], "relaxed_in": "r²SCAN", "starting_structure": "a calculated one from the Materials Project"}, "values": {"binding_energy_from_the_valence_band_top_eV": 398.06, "binding_energy_shift_eV": -0.24, "initial_state_part_eV": -2.93, "screening_part_eV": 2.69, "counted_from": "the valence band's top", "reference_counted_from": "the Fermi level"}, "ground_state": {"method": "r²SCAN", "program": "our DFT code", "energy_above_hull_meV_per_atom": 15, "magnetic_order": "none"}, "run_times": {"this_property": ["Our DFT code, r²SCAN DFPT permittivity and Born charges with their ground state (20 atoms, 36 k-points, further k-points of its own for the field's response): 10 s on 16 vCPUs (AMD EPYC).", "pydefect, image-charge correction: 1 s on 4 vCPUs (AMD EPYC).", "Its runs, timed or not, include those on its reference."]}}